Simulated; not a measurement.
{"formula": "NiI2", "space_group": "R-3m", "property": "lattice thermal conductivity", "of": {"temperature_K": 600}, "method": {"name": "the phonons' Boltzmann equation with three-phonon, four-phonon and isotope scattering but none by spins, and wave-like tunnelling between branches, on forces from r²SCAN+U+rVV10", "program": "The DFT code, phono3py 4.13 and FourPhonon 1.3, with our own scripts for the force constants", "known_error": "In our test of r²SCAN+rVV10 near 300 K on 14 crystals of layers or chains, and none of molecules, it was typically a factor of 1.4 from the measured value, and mostly too high. None of those was a metal or a magnet, or held hydrogen."}, "notes": ["The conductivity is a mean over directions, for the perfect lattice as it is at 0 K, whether or not that survives to this temperature.", "The force constants were fitted to the forces in 92 randomly displaced supercells, with Born charges found by perturbation theory with PBEsol+U, on the crystal as relaxed in that, with a U of 6.2 eV on Ni.", "Across weak bonds the value is the least sure: in three layered crystals, other random supercells moved it by 11 to 24%, and the ratio of the best direction to the worst by up to 37%.", "The forces are those of the antiferromagnetic state that was calculated, at 0 K. Heat that the spins carry is left out, and so is their scattering of phonons. That scattering would lower the lattice's part, above all where the spins are disordered. In our test at 300 K, MnF₂, MnO and MnTe, and NiO and Fe₂O₃ with a U, came out at 0.7 to 1.4 times their measured conductivities, but Cr₂O₃ at 3.4 times.", "The strongest bonds set the cubic forces' share, which says little of a loosely held atom.", "The carriers' medians are weighted by the heat that each mode carries, and that of the free path needn't be the product of the other two. These medians follow whichever modes still carry the heat, so more scattering can raise them.", "The carriers' speed along a direction is only its part that way, and the figures that name no direction are of the mean.", "Branches are counted from the lowest at each wavevector.", "The phonons' mesh has 6,615 wavevectors, and a listed mode's share of the heat is that of all its equivalent wavevectors together. The modes nearest Γ also stand for the longer waves that the mesh misses, so their shares, and those of the lowest frequencies, depend on the mesh. The four-phonon rates are sampled at random, so the lifetime and share of a mode that is scattered mostly that way can be far off.", "Tunnelling between branches is in the conductivity, and is left out of the shares of the heat and of the medians.", "The heat capacity and the diffusivity too are the vibrations' alone.", "Wavevectors q are in the reciprocal axes of the conventional cell.", "The values leave out spin–orbit coupling.", "The remaining notes are on the crystal's structure and ground state.", "In our tests on five chlorides and bromides, the gap in r²SCAN with a U was up to 1.5 eV too narrow.", "With spin–orbit coupling a gap in r²SCAN+U+rVV10 is usually too narrow, so it needn't be nearer the real one than the gap without.", "r²SCAN+U+rVV10 can choose the wrong magnetic order, or give one to a crystal that really has none."], "caution": "Some of these results are doubtful; see the notes after them.", "structure": {"cell": {"a": 3.948, "c": 19.913}, "sites": [["Ni", "3a", 0, 0, 0], ["I", "6c", 0, 0, 0.2555]], "relaxed_in": "r²SCAN+U+rVV10 (U = 2.4 eV on Ni)", "starting_structure": "a calculated one from the Materials Project"}, "values": {"conductivity_W_per_m_K": 2.0, "conductivity_by_axis_W_per_m_K": {"a": 2.9, "b": 2.9, "c": 0.38}, "isotopically_pure_conductivity_W_per_m_K": 2.0, "conductivity_in_100_nm_grains_W_per_m_K": 1.8, "conductivity_by_axis_within_one_100_nm_grain_W_per_m_K": {"a": 2.5, "b": 2.5, "c": 0.28}, "frequency_below_which_heat_is_carried_in_100_nm_grains_cm-1": {"50%": 57, "90%": 94}, "percent_of_heat_by_the_lowest_three_branches_in_100_nm_grains": 84, "lattice_thermal_diffusivity_mm2_per_s": 1.5, "isochoric_heat_capacity_MJ_per_m3_K": 1.38, "heat_carriers": {"median_free_path_nm": 9.2, "median_speed_km_per_s": 1.7, "median_lifetime_ps": 5.1, "percent_of_heat_capacity_that_carries_half_the_heat": 6.3}, "heat_carriers_along_the_best_direction": {"median_speed_km_per_s": 1.5, "median_lifetime_ps": 5.0, "percent_of_heat_capacity_that_carries_half_the_heat": 4.0}, "heat_carriers_along_the_worst_direction": {"median_speed_km_per_s": 1.1, "median_lifetime_ps": 16, "percent_of_heat_capacity_that_carries_half_the_heat": 0.19}, "frequency_below_which_heat_is_carried_cm-1": {"50%": 54, "90%": 91}, "percent_of_heat_by_frequency_cm-1": {"0 to 20": 14, "20 to 40": 16, "40 to 60": 29, "60 to 80": 23, "80 to 100": 12, "100 to 120": 4, "over 120": 2}, "percent_of_heat_by_branch": {"1": 30, "2": 26, "3": 31, "4": 8, "5": 4, "6": 0, "7 to 9": 1}, "modes_that_carry_the_most_heat": [{"branch": 3, "at": "q = (1/21, 0, 0)", "equivalent_wavevectors": 6, "frequency_cm-1": 17, "speed_km_per_s": 3.6, "lifetime_ps": 31, "percent_of_heat": 1.7}, {"branch": 3, "at": "q = (0, 1/21, 1/5)", "equivalent_wavevectors": 6, "frequency_cm-1": 18, "speed_km_per_s": 3.5, "lifetime_ps": 30, "percent_of_heat": 1.3}, {"branch": 3, "at": "q = (1/21, 0, 1/5)", "equivalent_wavevectors": 6, "frequency_cm-1": 17, "speed_km_per_s": 3.4, "lifetime_ps": 27, "percent_of_heat": 1.1}, {"branch": 3, "at": "q = (0, 0, 1/5)", "equivalent_wavevectors": 2, "frequency_cm-1": 7, "speed_km_per_s": 2.1, "lifetime_ps": 210, "percent_of_heat": 1.0}, {"branch": 2, "at": "q = (1/21, 0, 0)", "equivalent_wavevectors": 6, "frequency_cm-1": 10, "speed_km_per_s": 2.2, "lifetime_ps": 39, "percent_of_heat": 0.9}, {"branch": 3, "at": "q = (0, 1/21, 2/5)", "equivalent_wavevectors": 6, "frequency_cm-1": 20, "speed_km_per_s": 3.0, "lifetime_ps": 23, "percent_of_heat": 0.6}, {"branch": 2, "at": "q = (1/21, 0, 1/5)", "equivalent_wavevectors": 6, "frequency_cm-1": 12, "speed_km_per_s": 2.2, "lifetime_ps": 35, "percent_of_heat": 0.6}, {"branch": 2, "at": "q = (0, 1/21, 1/5)", "equivalent_wavevectors": 6, "frequency_cm-1": 10, "speed_km_per_s": 2.1, "lifetime_ps": 32, "percent_of_heat": 0.5}], "heat_capacity_weighted_anharmonic_linewidth_percent_of_frequency": 4.7, "that_linewidth_without_four_phonon_scattering_percent": 2.1, "cubic_forces_at_classical_thermal_displacements_percent_of_harmonic": 29, "four_phonon_percent_of_heat_carrying_phonons_scattering": 20, "tunnelling_percent_of_conductivity": 3}, "ground_state": {"method": "r²SCAN+U+rVV10", "program": "dft", "energy_above_hull_meV_per_atom": 0, "magnetic_order": "antiferromagnetic"}, "notes_on_the_results": {"notes": ["The conductivity would be 31% higher without four-phonon scattering, and 3% lower in the relaxation-time approximation.", "Our own correction for the longest sound waves, which phono3py's mesh samples poorly, gives 3% of the conductivity.", "The grains' walls are taken to scatter every phonon. The conductivity in grains includes 0.06 W/(m K) of tunnelling, which was calculated again with the walls' scattering added to the modes' widths. The values by axis within one grain include tunnelling.", "By the fitted force constants, the lowest optical mode at Γ is 74 cm⁻¹, moving the atoms mostly perpendicular to c, with 100% of its kinetic energy on I; and the lowest mode of the waves that double the cell, at q = (0, 0, 3/2), is 18 cm⁻¹, moving the atoms mostly perpendicular to c, with 81% of its kinetic energy on I and 19% on Ni. Under 40 cm⁻¹ the fit can be off by tens of cm⁻¹, and can hide a weak instability. A mode can be low because its atoms are heavy, so these shares needn't show which atom is held most loosely.", "At 600 K its phonons are strongly damped. Heat then also shifts their frequencies, which is left out, and can change the value by a third or more.", "A separate calculation of its harmonic spectrum, by frozen waves, found no imaginary mode at its own wavevectors."]}, "run_times": {"this_property": ["Drawing of randomly displaced supercells: 1 s on 4 vCPUs (AMD EPYC).", "r²SCAN+U+rVV10 single point, 96 runs (spin-polarised): from 15 s (30 atoms, 5 k-points) to 53 s (30 atoms, 12 k-points) on 16 vCPUs, summing to 40 min.", "PBEsol+U single point (6 atoms, 64 k-points, spin-polarised): 6 s on 4 vCPUs (AMD EPYC).", "PBEsol+U relaxation, 2 runs (6 atoms, spin-polarised): 13 s (64 k-points, 7 steps) and 15 s (256 k-points, 3 steps) on 4 vCPUs (AMD EPYC).", "PBEsol+U single point with band energies, 5 runs (6 atoms, 256 k-points, spin-polarised): from 11 s (bands at 24 k-points) to 17 s (bands at 53 k-points) on 4 vCPUs (AMD EPYC), summing to 65 s.", "PBEsol+U DFPT permittivity and Born charges with their ground state (6 atoms, 128 k-points, further k-points of its own for the field's response, spin-polarised): 47 s on 16 vCPUs (AMD EPYC).", "phono3py and FourPhonon, phonon Boltzmann transport with three-phonon scattering and randomly sampled four-phonon processes, after a fit of force constants to given forces (3 atoms, 6,615 three-phonon q-points): 5.6 min on 16 vCPUs (AMD EPYC).", "Together these used 13 vCPU-hours."]}}